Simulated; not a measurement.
{"material": "amorphous SiO₂/largely crystalline HfO₂ with an oxide layer of 75% Be and 25% Y", "family": "dipole layers between amorphous silica and largely crystalline hafnia", "design": {"dopant": "Be", "codopant": "Y", "share": 25}, "added_cations_1e14_per_cm2": {"Be": 5.44, "Y": 1.81}, "method": "Learned potentials made this structure. NEP89 quenched the two films, and PET-MAD relaxed them, and then, with every mass set to 25 u, melted the middle of the stack at 5000 K, held it at 3200 K for 4.5 ps, cooled it to 1400 K in 9 ps and then to 100 K, and relaxed it. r²SCAN at 500 eV (PAW, Γ point, dipole correction) then relaxed it for up to 12 steps, towards 0.12 eV/Å. Atoms tagged 0 stayed where the potentials put them, and those tagged 2 moved as one body. The undoped stacks' and crystalline oxides' values were calculated beforehand in the DFT code, with the same PAW files. A threshold shift is the vacuum step of a blank, which is the same stack with a layer of HfO₂, less this stack's.", "check_against_measurements": "This method missed its check: for six elements, differences between mean shifts were 0.32 V off, where 0.25 was allowed and predicting no change gives 0.44. That supports a large change's direction, and not its size. The other quantities are unchecked. No measured shift was compared for Be. Measured with Y alone, in other stacks: −0.14 V for 0.1 nm of its oxide, and −0.22 V for 0.7 nm (Zheng et al., IEEE Transactions on Electron Devices, 2022).", "limits": "There is no silicon channel, gate metal or fixed charge, and the layer was put at the interface by hand. The potentials have no explicit long-range electrostatics. PET-MAD's energies favour large dipoles more than r²SCAN's do, so it probably exaggerates differences between layers. The slab's free faces can set its gap. The melt's height is fixed by an assumed volume for each oxide, which the added thickness mostly repeats.", "note": "This is one small glass. Its step scatters from glass to glass by 0.6 to 1.2 V, depending on the layer, so only the mean of many is a prediction. A state's shares are as the DFT code divides it among the atoms, and another division would give other shares.", "zero_of_the_shifts": "The blank only adds HfO₂ to HfO₂, which should shift nothing, yet its vacuum step lies 0.26 ± 0.05 V from that of the stack with no layer, for an unknown cause. So the zero of these shifts is unsure by about that much, and those from the blank were mostly more negative than the measured ones. This layer's mean shift is negative from the blank and positive from the stack with no layer, so the calculation doesn't show which way it moves a threshold.", "threshold_shift_of_all_cells_V": {"mean": -0.084, "standard_error": 0.073, "cells": 128, "mean_from_the_stack_with_no_layer": 0.18}, "r2SCAN": {"vacuum_step_hafnia_less_silica_eV": -0.741, "slab_gap_eV": 3.606, "highest_filled_state_shares": {"Si": 0.0, "O": 0.96, "Hf": 0.04, "Be": 0.0, "Y": 0.0}, "lowest_empty_state_shares": {"Si": 0.0, "O": 0.45, "Hf": 0.54, "Be": 0.01, "Y": 0.0}, "threshold_shift_V": -0.86, "largest_force_left_eV_per_angstrom": 0.072, "dopants": {"Be": {"effective_coordination_number": 3.23, "oxygen_bond_angstrom": 1.561, "share_of_its_oxygens_on_Si": 0.47, "share_of_its_oxygens_on_Hf": 0.63}, "Y": {"effective_coordination_number": 4.21, "oxygen_bond_angstrom": 2.205, "share_of_its_oxygens_on_Si": 0.78, "share_of_its_oxygens_on_Hf": 0.33}}, "Si_O_Si_bridges": 39, "oxygens_on_one_Si": 18, "O_O_bonds": 0}, "structure_from_the_learned_potentials": {"cell_angstrom": [10.5, 10.5, 28.0], "elements": "Si Si Si Si O Si O O O O O O O O Si O Si O O O O Si Si O Si O Si Si O Si O Si O O Si O O Si Si O Si O O O Si O Si O O O O O O O O Si O O O Si O O O O O O Si O O O Si O O O O Hf Hf Hf O O Hf O Hf O Hf O O Hf O O Hf Hf O O Hf Hf O O Hf Hf O O O O Hf O O Hf O Hf O O Hf O O O O O O O Hf O O O O Hf Hf O O O O O Hf Hf O O O O O O O O Hf Hf O O O Be O Be O O O O Be Be Y Be Be Y O", "tags": "10110101010010101001100110010000001010010001110011011111001011010101111012222222211112211112212111111122111221212121221211121121221112221212222211111111111111111", "positions_angstrom": [[3.565, 9.719, 14.309], [0.029, 0.477, 6.227], [3.546, 1.87, 15.387], [1.981, 0.57, 9.928], [0.359, 4.674, 5.588], [7.198, 2.677, 10.897], [9.82, 3.483, 7.61], [7.375, 1.148, 11.325], [0.684, 6.24, 7.798], [6.926, 9.076, 11.74], [0.181, 1.954, 5.576], [3.672, 9.9, 7.88], [10.341, 7.528, 9.978], [10.15, 7.222, 5.599], [4.792, 3.874, 9.469], [7.643, 7.976, 5.677], [10.32, 6.154, 9.186], [6.54, 6.491, 7.475], [8.519, 3.264, 5.307], [5.876, 10.29, 9.58], [8.009, 9.222, 14.774], [5.299, 6.483, 8.487], [2.772, 0.63, 7.278], [4.682, 4.525, 12.625], [7.145, 10.188, 10.627], [7.267, 3.893, 7.53], [9.726, 9.904, 8.748], [3.413, 4.882, 11.743], [4.418, 3.445, 7.979], [9.18, 8.419, 6.104], [9.658, 9.838, 5.428], [4.358, 3.107, 6.408], [4.987, 6.878, 5.396], [2.139, 1.494, 8.506], [0.46, 4.715, 11.829], [1.559, 10.446, 6.436], [4.045, 8.698, 13.066], [0.732, 6.16, 6.168], [6.57, 6.749, 5.887], [4.951, 7.938, 9.218], [3.713, 6.039, 6.059], [9.44, 8.628, 7.723], [3.912, 6.239, 7.663], [5.741, 2.806, 10.198], [4.487, 9.512, 9.245], [3.382, 6.514, 11.549], [8.556, 4.02, 8.484], [9.779, 0.637, 7.672], [4.277, 0.697, 14.455], [4.075, 8.931, 15.63], [2.232, 6.563, 5.666], [10.029, 3.485, 12.43], [5.582, 5.313, 9.554], [10.118, 0.357, 14.34], [8.326, 3.162, 9.831], [8.703, 0.177, 15.155], [7.074, 5.351, 5.236], [8.817, 5.601, 8.808], [10.33, 5.889, 12.787], [9.993, 3.36, 5.999], [0.417, 5.018, 10.252], [1.557, 1.364, 11.22], [3.708, 4.437, 5.711], [0.704, 9.909, 9.6], [3.584, 1.677, 6.32], [1.967, 4.36, 12.343], [7.146, 3.866, 5.905], [3.44, 4.119, 10.307], [3.301, 10.113, 10.244], [8.537, 9.993, 9.792], [2.778, 7.673, 12.519], [5.812, 2.971, 5.675], [1.247, 6.241, 16.744], [0.65, 6.712, 22.711], [7.654, 6.712, 22.704], [4.153, 0.093, 21.233], [5.902, 2.758, 22.334], [7.653, 0.095, 21.235], [5.903, 4.228, 20.941], [9.405, 6.757, 20.748], [9.402, 2.757, 22.34], [2.006, 10.071, 14.14], [4.38, 10.068, 17.447], [0.73, 5.53, 19.088], [9.345, 1.261, 18.513], [5.904, 6.756, 20.748], [9.403, 4.228, 20.949], [4.298, 4.667, 17.326], [4.706, 2.893, 15.962], [3.888, 5.457, 19.096], [7.414, 9.239, 17.736], [7.653, 5.343, 21.23], [7.649, 3.905, 22.761], [6.274, 4.491, 17.31], [0.653, 5.345, 21.236], [8.616, 4.761, 13.494], [5.583, 8.451, 17.571], [7.874, 7.972, 19.155], [0.632, 6.404, 14.768], [2.299, 1.817, 18.626], [0.024, 4.468, 15.283], [7.068, 5.95, 12.832], [2.399, 1.508, 20.751], [2.402, 9.481, 20.95], [0.404, 4.407, 17.279], [0.879, 0.247, 18.958], [0.632, 8.129, 18.768], [0.651, 0.095, 21.236], [5.904, 1.505, 20.75], [7.527, 5.793, 16.31], [2.399, 6.759, 20.752], [7.247, 3.633, 12.222], [4.153, 5.344, 21.232], [2.882, 8.784, 18.209], [4.154, 6.71, 22.706], [2.358, 2.562, 14.621], [9.402, 9.48, 20.944], [4.154, 3.903, 22.759], [3.92, 0.608, 19.083], [5.904, 9.477, 20.944], [6.785, 2.449, 16.326], [8.202, 2.555, 17.662], [9.064, 5.296, 17.661], [0.652, 1.463, 22.711], [0.043, 8.328, 15.033], [9.522, 7.032, 18.677], [2.402, 2.757, 22.336], [0.377, 2.623, 18.283], [7.651, 9.154, 22.761], [0.65, 9.155, 22.762], [8.585, 7.737, 16.839], [6.083, 6.939, 15.493], [2.386, 6.82, 18.474], [2.401, 8.008, 22.338], [4.153, 9.152, 22.76], [0.653, 3.905, 22.764], [8.814, 6.49, 14.738], [7.653, 1.462, 22.71], [2.977, 1.033, 16.732], [4.152, 1.461, 22.705], [2.403, 4.23, 20.947], [9.402, 1.508, 20.754], [5.903, 8.006, 22.334], [9.402, 8.006, 22.334], [6.106, 0.561, 17.014], [7.768, 1.446, 14.908], [1.63, 8.49, 11.786], [1.525, 9.34, 18.716], [7.617, 4.135, 15.126], [6.144, 4.757, 12.47], [2.287, 6.934, 13.874], [2.564, 3.608, 17.634], [7.831, 0.12, 19.138], [9.032, 0.015, 16.795], [4.87, 7.579, 16.309], [0.606, 9.635, 14.511], [6.522, 7.956, 13.469], [9.007, 8.034, 15.326], [0.78, 8.514, 10.564], [0.973, 1.866, 13.195], [3.809, 6.467, 16.785]]}, "structure_after_r2SCAN": {"cell_angstrom": [10.5, 10.5, 28.0], "elements": "Si Si Si Si O Si O O O O O O O O Si O Si O O O O Si Si O Si O Si Si O Si O Si O O Si O O Si Si O Si O O O Si O Si O O O O O O O O Si O O O Si O O O O O O Si O O O Si O O O O Hf Hf Hf O O Hf O Hf O Hf O O Hf O O Hf Hf O O Hf Hf O O Hf Hf O O O O Hf O O Hf O Hf O O Hf O O O O O O O Hf O O O O Hf Hf O O O O O Hf Hf O O O O O O O O Hf Hf O O O Be O Be O O O O Be Be Y Be Be Y O", "tags": "10110101010010101001100110010000001010010001110011011111001011010101111012222222211112211112212111111122111221212121221211121121221112221212222211111111111111111", "positions_angstrom": [[3.294, 9.874, 14.218], [0.029, 0.477, 6.227], [3.222, 2.036, 15.297], [1.978, 0.565, 9.911], [0.359, 4.674, 5.588], [7.154, 2.685, 10.887], [9.82, 3.483, 7.61], [7.342, 1.15, 11.301], [0.684, 6.24, 7.798], [6.862, 9.073, 11.648], [0.181, 1.954, 5.576], [3.672, 9.9, 7.88], [10.278, 7.555, 9.941], [10.15, 7.222, 5.599], [4.754, 3.893, 9.474], [7.643, 7.976, 5.677], [10.305, 6.171, 9.172], [6.54, 6.491, 7.475], [8.519, 3.264, 5.307], [5.879, 10.314, 9.506], [7.742, 9.383, 14.673], [5.299, 6.483, 8.487], [2.772, 0.63, 7.278], [4.584, 4.418, 12.652], [7.124, 10.206, 10.577], [7.267, 3.893, 7.53], [9.726, 9.904, 8.748], [3.356, 4.889, 11.766], [4.418, 3.445, 7.979], [9.18, 8.419, 6.104], [9.658, 9.838, 5.428], [4.358, 3.107, 6.408], [4.987, 6.878, 5.396], [2.139, 1.494, 8.506], [0.376, 4.785, 11.819], [1.559, 10.446, 6.436], [3.869, 8.819, 13.052], [0.732, 6.16, 6.168], [6.57, 6.749, 5.887], [4.944, 7.942, 9.216], [3.713, 6.039, 6.059], [9.44, 8.628, 7.723], [3.912, 6.239, 7.663], [5.692, 2.811, 10.198], [4.487, 9.518, 9.24], [3.417, 6.533, 11.654], [8.556, 4.02, 8.484], [9.779, 0.637, 7.672], [3.956, 0.874, 14.348], [3.698, 9.117, 15.581], [2.232, 6.563, 5.666], [9.931, 3.563, 12.389], [5.571, 5.315, 9.552], [9.841, 0.5, 14.257], [8.295, 3.164, 9.828], [8.409, 0.344, 15.049], [7.074, 5.351, 5.236], [8.817, 5.601, 8.808], [10.196, 5.977, 12.72], [9.993, 3.36, 5.999], [0.405, 5.056, 10.237], [1.504, 1.379, 11.167], [3.708, 4.437, 5.711], [0.714, 9.898, 9.56], [3.584, 1.677, 6.32], [1.88, 4.448, 12.332], [7.146, 3.866, 5.905], [3.4, 4.177, 10.299], [3.312, 10.135, 10.244], [8.546, 10.016, 9.794], [2.697, 7.706, 12.525], [5.812, 2.971, 5.675], [0.93, 6.374, 16.63], [0.259, 6.941, 22.585], [7.262, 6.941, 22.578], [3.762, 0.322, 21.107], [5.511, 2.986, 22.208], [7.262, 0.324, 21.109], [5.512, 4.457, 20.815], [9.014, 6.986, 20.622], [9.011, 2.986, 22.214], [1.724, 10.189, 13.989], [4.041, 10.249, 17.375], [0.351, 5.731, 18.961], [8.981, 1.449, 18.401], [5.513, 6.985, 20.622], [9.012, 4.457, 20.823], [3.942, 4.863, 17.21], [4.367, 3.071, 15.859], [3.516, 5.644, 18.975], [7.076, 9.425, 17.601], [7.262, 5.572, 21.104], [7.258, 4.134, 22.635], [5.918, 4.696, 17.183], [0.262, 5.574, 21.11], [8.492, 4.824, 13.486], [5.249, 8.633, 17.461], [7.512, 8.182, 19.028], [0.377, 6.59, 14.677], [1.934, 2.009, 18.504], [-0.403, 4.668, 15.17], [6.902, 5.943, 12.731], [2.008, 1.737, 20.625], [2.01, 9.71, 20.824], [0.022, 4.587, 17.192], [0.516, 0.437, 18.83], [0.276, 8.324, 18.62], [0.26, 0.324, 21.11], [5.513, 1.734, 20.624], [7.188, 5.96, 16.191], [2.008, 6.988, 20.626], [7.184, 3.615, 12.22], [3.762, 5.573, 21.106], [2.544, 8.972, 18.148], [3.763, 6.939, 22.58], [2.014, 2.714, 14.546], [9.011, 9.708, 20.818], [3.762, 4.132, 22.633], [3.556, 0.818, 18.98], [5.512, 9.706, 20.818], [6.451, 2.624, 16.194], [7.86, 2.746, 17.528], [8.692, 5.484, 17.564], [0.261, 1.692, 22.585], [-0.229, 8.48, 14.94], [9.162, 7.234, 18.558], [2.011, 2.986, 22.21], [0.014, 2.814, 18.171], [7.26, 9.383, 22.635], [0.258, 9.384, 22.636], [8.266, 7.911, 16.721], [5.754, 7.126, 15.377], [2.039, 7.017, 18.358], [2.01, 8.236, 22.212], [3.762, 9.381, 22.634], [0.262, 4.134, 22.638], [8.497, 6.691, 14.593], [7.262, 1.691, 22.584], [2.644, 1.196, 16.626], [3.761, 1.69, 22.579], [2.012, 4.459, 20.821], [9.011, 1.737, 20.628], [5.512, 8.235, 22.208], [9.01, 8.235, 22.208], [5.756, 0.748, 16.888], [7.47, 1.609, 14.798], [1.591, 8.47, 11.697], [1.177, 9.53, 18.636], [7.294, 4.296, 15.033], [6.042, 4.694, 12.484], [2.106, 7.03, 13.872], [2.205, 3.791, 17.514], [7.456, 0.325, 19.002], [8.724, 0.199, 16.686], [4.539, 7.779, 16.2], [0.33, 9.791, 14.436], [6.414, 7.946, 13.356], [8.728, 8.198, 15.23], [0.745, 8.518, 10.5], [0.775, 1.87, 13.086], [3.476, 6.663, 16.676]]}, "run_times": ["melt and quench of 2 cells with the learned potential PET-MAD, 64 runs (161 atoms): 2,073 to 7,025 s each on 4 vCPUs (AMD EPYC, Intel Xeon).", "r²SCAN relaxation, 128 runs (161 atoms): 112 to 794 s each on 16 vCPUs (AMD EPYC, Intel Xeon).", "HSE06 single point, 4 runs (161 atoms): 350 to 705 s each on 16 vCPUs (AMD EPYC, Intel Xeon)."]}